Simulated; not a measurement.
{"formula": "BaMg2P2", "space_group": "P-3m1", "property": "point defect", "of": {"defect": "P vacancy"}, "method": {"name": "DD-RSH-CAM supercell at one k-point, with the atoms held where r²SCAN+rVV10 left them after a search in PBEsol, and corrected for its size", "program": "VASP 6.6.1, with our DFT code for the band gap and the permittivities, and pydefect 0.10.1 for the correction", "known_error": "Seven anion vacancies' levels were 0.2 eV from measured ones on average."}, "notes": ["Charges from +3 to +1 were calculated, in a supercell of 50 atoms whose images lie 10.7 Å apart. There, at one mean-value k-point, away from Γ, VASP relaxed six defect structures with PBEsol, and then, with r²SCAN+rVV10, the best at each charge that the defect held. A relaxation stops, often at its first step in the second functional, once it is predicted to gain under 4 meV more in the first or 8 meV in the second, and that gain is counted. One that runs out of steps may have up to 50 meV left. The size correction (after Kumagai and Oba) uses a static permittivity of 13.3 to 15.6 by axis.", "A shallow level's depth isn't the hybrid's own, since the model takes its mass and permittivity from the study in r²SCAN.", "The remaining notes are on the crystal's structure and ground state.", "The gap in r²SCAN+rVV10 is typically 20 to 30% too narrow, by our tests."], "caution": "Some of these results are doubtful; see the notes after them.", "structure": {"cell": {"a": 4.354, "c": 7.581}, "sites": [["Ba", "1a", 0, 0, 0], ["Mg", "2d", "1/3", "2/3", 0.3772], ["P", "2d", "1/3", "2/3", 0.7231]], "relaxed_in": "r²SCAN+rVV10", "starting_structure": "a calculated one from the Materials Project"}, "values": {"host_band_gap_eV": 1.99, "stable_charges": [3, 2, 1, 0], "further_charges_may_be_stable": true, "transition_levels": [{"charges": "+3/+2", "above_valence_band_eV": 0.26, "below_conduction_band_eV": 1.73}, {"charges": "+2/+1", "above_valence_band_eV": 0.74, "below_conduction_band_eV": 1.24}, {"charges": "+1/0", "above_valence_band_eV": 1.96, "below_conduction_band_eV": 0.03, "kind": "shallow donor"}]}, "ground_state": {"method": "r²SCAN+rVV10", "program": "our DFT code", "energy_above_hull_meV_per_atom": 0, "magnetic_order": "none"}, "notes_on_the_results": {"notes": ["VASP then ran DD-RSH-CAM on three of the defect's structures and on the perfect cell, with the atoms held. Those are the states that were stable in r²SCAN or might become so, and the hybrid hasn't tested any other charge. The valence-band top is the perfect cell's highest level, moved by r²SCAN's step from its k-point to the true top, and the gap of 2.0 eV is DD-RSH-CAM's by our DFT code. DD-RSH-CAM's share of exact exchange falls from 100% at short range to 14% at long range, which is the inverse of the crystal's electronic permittivity, and is half way between at 0.4 Å.", "As the Fermi level rises through the gap, the defect's charge goes from +3 to +2, then +1, then 0. (+3/+2) lies 0.26 eV above the valence-band top and 1.73 eV below the conduction-band bottom. (+2/+1) lies 0.74 eV above the valence-band top and 1.24 eV below the conduction-band bottom. (+1/0) is shallow: no supercell had that charge, and a hydrogen-like model with a calculated band mass of 0.41 free-electron masses binds it by roughly 0.028 eV. No negative state was found to be stable in the gap.", "Counting from the valence-band top, the study from r²SCAN+rVV10's energies, in HSE06's gap of 1.8 eV, has (+3/+2) at 0.03 eV; (+2/+1) at 0.62 eV; (+1/0) shallow, about 0.028 eV from the conduction-band bottom by a hydrogen-like model. That puts (+3/+2) 1.76 eV and (+2/+1) 1.17 eV below HSE06's conduction-band bottom.", "At a charge of +3, its 4 nearest Mg (at first 2.63 Å away) move by 0.2 to 0.6 Å outwards. At a charge of +2, with one unpaired electron and 51% of the atoms' spin on three Ba, one Mg and two P, its 4 nearest Mg (at first 2.63 Å away) move by up to 0.3 Å outwards. At a charge of +1, its 4 nearest Mg (at first 2.63 Å away) move about 0.05 Å outwards.", "No run was made at a charge of 0, so a deeper state there isn't ruled out. No run was made at a negative charge, since the search stops where PBEsol shows no level of the defect's own for more electrons, so such a state isn't ruled out. That near the valence-band top, and at so high a charge, (+3/+2) may not lie in the gap at all, given the error of the correction for the cell's size. No search was made for a distortion that traps its electron on the host's atoms, and one so light is taken to stay free."]}, "run_times": {"this_property": ["Our DFT code, r²SCAN DFPT permittivity and Born charges with their ground state (5 atoms, 144 k-points, further k-points of its own for the field's response): 28 s on 4 vCPUs (AMD EPYC).", "Our DFT code, RPA@r²SCAN dielectric matrix at one q-point with its ground state (5 atoms, 4 k-points, 1,117 empty bands, 150 eV screening cutoff): 8 s on 16 vCPUs (AMD EPYC).", "Our DFT code, DD-RSH-CAM single point (5 atoms, 144 k-points): 21 s on 16 vCPUs (AMD EPYC).", "Our DFT code, r²SCAN single point, 2 runs (5 atoms): 5 s (81 k-points) and 7 s (375 k-points) on 4 vCPUs (AMD EPYC).", "Our DFT code, r²SCAN single point with band energies, 4 runs (5 atoms): from 4 s (81 k-points, bands at 12 k-points) to 7 s (81 k-points, bands at 68 k-points) on 4 vCPUs (AMD EPYC), summing to 23 s.", "Our DFT code, HSE06 single point (5 atoms, 144 k-points): 18 s on 16 vCPUs (AMD EPYC).", "Our DFT code, r²SCAN DFPT Γ-point phonons, permittivity and Born charges with their ground state (5 atoms, 144 k-points, further k-points of its own for the field's response): 20 s on 16 vCPUs (AMD EPYC).", "pydefect, finite-size charge corrections, 12 runs: 2 to 3 s each on 4 vCPUs, summing to 27 s.", "Its runs, timed or not, include those on the perfect crystal, and the semilocal search for the defect's structures."]}}